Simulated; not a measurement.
{"formula": "KCo2ScCl8", "space_group": "C2/m", "property": "band gap", "method": {"name": "HSE06, without phonons or spin–orbit coupling", "program": "dft", "known_error": "In our tests on 44 magnetic insulators of 3d metals, HSE06 missed the measured gap, mostly an edge of absorption, by 0.7 eV on average, and was usually too wide."}, "notes": ["Whether the gap is direct is judged in the zone of the magnetic cell, which is twice as large as the crystal's primitive cell and folds its bands.", "Excitations within a partly filled d shell can absorb light far below this gap.", "The remaining notes are on the crystal's structure and ground state.", "r²SCAN+U+rVV10 can choose the wrong magnetic order, or give one to a crystal that really has none."], "values": {"band_gap_eV": 4.13, "gap_type": "indirect, but nearly direct", "least_direct_gap_eV": 4.16, "sizes_of_the_largest_moments_within_atomic_spheres_μB": {"Co": 2.58}}, "structure": {"cell": {"a": 10.017, "b": 7.112, "c": 8.871, "beta": 97.28}, "sites": [["K", "2a", 0, 0, 0], ["Co", "4i", 0.3872, 0, 0.7198], ["Sc", "2c", 0, 0, 0.5], ["Cl", "4i", 0.2452, 0, 0.4947], ["Cl", "4i", 0.3104, 0, 0.9417], ["Cl", "8j", 0.0274, 0.243, 0.7056]], "relaxed_in": "r²SCAN+U+rVV10 (U = 2.3 eV on Co)", "starting_structure": "a calculated one from the Alexandria database"}, "ground_state": {"method": "r²SCAN+U+rVV10", "program": "dft", "energy_above_hull_meV_per_atom": 77, "band_gap_eV": 3.03, "magnetic_order": "antiferromagnetic"}, "run_times": {"this_property": ["HSE06 single point with band energies (24 atoms, 12 k-points, bands at 7 k-points, spin-polarised): 1.9 min on 32 vCPUs (Intel Xeon)."]}}